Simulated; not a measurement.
{"fragment": "N2H4", "formula": "H4N2", "covered_by": "(CH3)3CN*, 5 in the cell, or 3.0 a nm²", "face": "Mo(321)", "about": "Part of a network of reactions for the thermal atomic layer deposition of Mo on itself. The slab was cut from the crystal at rev-vdW-DF2's lattice (a = 3.149 Å), and is 8.2 Å thick, with its lowest 45% of atoms held. It has narrow (110) terraces, between close-packed steps. In rev-vdW-DF2's tests of this slab with Cl, CO and an adatom, a finer k-mesh than the energies' moved an energy of adsorption by up to 0.02 eV (0.9%), a wider cell (where the site was the same) by 0.010 eV (0.5%), and more held layers by 0.007 eV (0.4%), where the percentages are of those energies' mean size.", "method": "Plane-wave PAW DFT in our DFT code. rev-vdW-DF2 made the structures and vibrations, from starts that learned potentials proposed, and r²SCAN+rVV10, optB88-vdW and RPBE are single points on those structures. optB88-vdW is close kin to rev-vdW-DF2, so their agreement shows little. RPBE has no dispersion, so it binds large fragments too weakly, to the slab and to each other. A star marks what is adsorbed. Energies are electronic, with no zero-point energy unless they say so. PET-MAD ran with D3 dispersion. The slab is Mo99, with its lowest 45 atoms held, in a cell of 1.67 nm² by 27.5 Å, with a dipole correction. Its k-mesh is 2×2 shifted for structures and 2×2 shifted for energies, which are extrapolated from a Gaussian smearing of 0.2 eV. Each energy had a search for lower electronic states. rev-vdW-DF2's also tested for a magnet, and the other methods have spin only where it found one. In a bond or a structure the slab's atoms are marked (s) and the layer's (l), and z is from the slab's highest atom under the layer alone. Atoms count as bonded within 1.22 times the sum of their covalent radii plus 0.1 Å, and hollows of different stacking aren't told apart. Wavenumbers are with the slab held still, so by the reduced mass the stretch of a bond to one of its atoms is too low, by up to about half where that atom is much the lighter. The layer is held still too, so the stretch of a heavy atom's bond to one of its light atoms can be several times too low. The layer's copies are spectators, and whatever the equation names is added to them. Every structure has that same count, which stay whole on the slab but are arranged anew, and its energy is taken against the layer alone, as its own search arranged it, which needn't be the lowest way. What is added can squeeze the spectators into the rest of a small cell, which can cost more than on a wide face at this coverage. Only a metal atom that is added, bare or in a complex, may bond to spectators, and not if one of its ligands is their like. Any other bond to one counts as another species, and so as another step. Whether such a layer would form, or last at a process's temperature, isn't tested here.", "the_layer_alone_in_rev-vdW-DF2": {"copies_by_their_bonds": {"N to 3 Mo": 4, "N to 2 Mo": 1}}, "known_errors": ["Against 9 binding energies of H, O and small molecules on Ru, Rh and Ir, derived from measurements, the mean absolute error was 0.33 eV (29% of the mean size) in rev-vdW-DF2, 0.49 (43%) in r²SCAN+rVV10, 0.33 (29%) in optB88-vdW and 0.29 (25%) in RPBE. In rev-vdW-DF2, all of them were too strong. RPBE's error is mostly that of NH₃ and two alkanes, which it binds too weakly or not at all. In rev-vdW-DF2, 7 differences between them of over 0.2 eV (0.61 on average) were 25% off, and 100% had the right sign. So rev-vdW-DF2 missed our pass mark (0.2 eV and 25%, with differences under 50% off and 85% right in sign). Trends between faces are barely tested. No measured case had a halogen, a precursor or a large ligand, or was on Mo or a compound.", "That check is of clean faces. Among spectators only two values were checked, water's binding among O on Ru and CO's barrier to burning among O on Rh (with 0.44 of a layer, against the measured 0.5), and the mean absolute error was 0.18 eV (20% of the mean size) in rev-vdW-DF2, 0.33 (37%) in r²SCAN+rVV10, 0.18 (21%) in optB88-vdW and 0.27 (30%) in RPBE. These are too few for a pass.", "A lower arrangement may exist. A fragment that is no step's reactant has seldom had such a start.", "Of 161 random states and tops on covered faces, a search twice as long from another seed found one lower by over 0.1 eV for 29 (18%), by 1.12 eV at most, and only a higher one for 25. It found one for 1 of the 2 that had none.", "In 14 random cases with no spin in the narrower cells, VASP's r²SCAN+rVV10 gave the saddles' heights over their two ends within 0.008 eV of this program's on average (1.0% of their mean size), and 0.04 eV at worst."], "search": "The learned potential PET-MAD relaxed 65 starts, and then 48 changes to the lowest. Another learned potential relaxed the lowest again. DFT relaxed 4 of the proposed structures.", "reaction": "N2H4(g) → N2H4*", "its_energy_eV": {"covered": {"rev-vdW-DF2": -1.61, "r²SCAN+rVV10": -1.79, "optB88-vdW": -1.63, "RPBE": -0.49, "range": "1.30 eV, 94% of their mean size (0.18 eV without RPBE)", "signs": "agree"}, "clean": {"rev-vdW-DF2": -1.87, "r²SCAN+rVV10": -2.05, "optB88-vdW": -1.85, "RPBE": -1.14}}, "rise_from_the_clean_face_eV": {"rev-vdW-DF2": 0.26, "r²SCAN+rVV10": 0.26, "optB88-vdW": 0.23, "RPBE": 0.65, "range": "0.42 eV, 120% of their mean size (0.03 eV without RPBE)", "signs": "agree"}, "in_rev-vdW-DF2": {"bonded": "N to 1 Mo (×2)", "bonded_on_the_clean_face": "N to 1 Mo (×2)", "bonds_to_the_slab_Å": {"N1–Mo(s)": [2.29], "N4–Mo(s)": [2.32]}, "own_bonds_Å": {"N1–H2": 1.03, "N1–H3": 1.03, "N1–N4": 1.46, "N4–H5": 1.03, "N4–H6": 1.04}, "bader_charge_e": 0.03, "bader_charges_e": {"N1": -0.74, "H2": 0.38, "H3": 0.39, "N4": -0.75, "H5": 0.35, "H6": 0.39}, "work_function_eV": {"the_layer_alone": 3.45, "with_it": 3.05}, "wavenumbers_cm-1": "126 170 205 297 349 485 561 895 1043 1053 1179 1321 1518 1558 3023 3266 3289 3378", "to_the_nearest_spectators_Å": ["H2–H(l) 2.18", "H6–H(l) 2.22", "H2–H(l) 2.25"], "structure_Å": "N1 0.00 0.00 1.97; H2 0.33 -0.66 2.68; H3 -0.87 0.43 2.30; N4 1.04 1.00 1.75; H5 1.39 1.38 2.65; H6 0.61 1.77 1.19; Mo(s) 0.00 -1.00 -0.10; Mo(s) 2.33 0.32 -0.05; H(l) 2.47 -0.67 3.13; H(l) -0.39 3.21 2.56; H(l) 1.45 -2.53 2.13"}, "notes": ["Some of the clean face's values are from a cell of another width."], "run_times": ["a search for a fragment's layers with the learned potential PET-MAD (225 atoms): 6,111 s on 16 vCPUs (AMD EPYC).", "anneals by molecular dynamics, and relaxations with a learned potential, and not DFT (169 atoms): 160 s on one shared H100.", "relaxations with a learned potential, and not DFT, 2 runs (169 to 175 atoms): 2 s each on one shared H100.", "rev-vdW-DF2 relaxation of a slab in our DFT code, 9 runs (169 to 175 atoms): 235 to 738 s each on 16 vCPUs (AMD EPYC, Intel Xeon).", "rev-vdW-DF2 single point on a slab in our DFT code, with a search for lower electronic states, 3 runs (169 to 175 atoms): 89 to 1,796 s each on 16 vCPUs (AMD EPYC, Intel Xeon).", "a search for a fragment's poses with the learned potential PET-MAD (105 atoms): 317 s on 16 vCPUs (Intel Xeon).", "a search for a fragment's poses among spectators with the learned potential PET-MAD (175 atoms): 1,280 s on 16 vCPUs (Intel Xeon).", "r²SCAN+rVV10 single point on a slab in our DFT code, with a search for lower electronic states, 2 runs (169 to 175 atoms): 449 to 481 s each on 16 vCPUs (Intel Xeon).", "optB88-vdW single point on a slab in our DFT code, with a search for lower electronic states, 2 runs (169 to 175 atoms): 103 to 111 s each on 16 vCPUs (AMD EPYC, Intel Xeon).", "RPBE single point on a slab in our DFT code, with a search for lower electronic states, 2 runs (169 to 175 atoms): 61 to 87 s each on 16 vCPUs (AMD EPYC, Intel Xeon).", "rev-vdW-DF2 force constants of an adsorbate by finite differences in our DFT code (175 atoms): 5,019 s on 16 vCPUs (Intel Xeon)."]}